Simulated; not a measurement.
{"subject": "Diffusion of one Si adatom on bare InP(110)", "series": ["Adatoms on bare InP(110), in which the adatom changes", "Si adatoms on bare faces of compounds and semiconductors, in which the substrate changes"], "substrate": "The cell has In₃₀P₃₀ and one adatom, in 12.49 × 11.77 Å at 90°, and is 24.3 Å high. The slab was cut from the bulk crystal, with 5 atomic layers and a bare, relaxed back. The lowest 2 are held. Its lattice constants are r²SCAN+rVV10's. The clean slab was relaxed in each semilocal method, also from one random shake, which found nothing lower by over 0.02 eV.", "method": {"r²SCAN+rVV10": "Plane-wave PAW in the DFT code, with a cutoff of 450 eV (the middle of a smooth one), 2 × 2 k-points shifted off Γ, Gaussian smearing of 0.01 eV extrapolated to zero, and a dipole correction. Spin is collinear, with a free moment. Each site and saddle is converged to 0.03 eV/Å on DFT's own forces, and each saddle's DFT curvature along its path is negative or nearly zero, unless a doubt says otherwise. Forces had an SCF tolerance of 1e-6 eV an atom, which is looser than the default. Each energy had the default, and the program's search for lower electronic states.", "rev-vdW-DF2": "Converged in the same way in the same cell, with a cutoff of 420 eV. r²SCAN+rVV10's points didn't give its barriers, so it had a search of its own, from those paths.", "PBEsol": "Converged in the same way in the same cell, with a cutoff of 420 eV. r²SCAN+rVV10's points didn't give its barriers, so it had a search of its own, from those paths.", "HSE06+D3(BJ)": "Single points on r²SCAN+rVV10's structures, at 420 eV, with the search for lower electronic states. D3 has its published weights, under which its coefficients can jump along a path, so the barriers are HSE06's without it. Only each route's highest saddle was repeated.", "search": "The learned potential PET-MAD-S v1.6.0, corrected to this case's 67 r²SCAN+rVV10 points, proposed the structures. From 17 unlike places it found 7 sites and traced 18 paths between sites. Exchange with the surface's atoms isn't covered. Every energy here is DFT's, but which sites a saddle joins, and the stability of each point in other directions, rest on that corrected potential. Routes that stop at a minimum beneath the surface weren't sought.", "left_out": "The energies have no zero-point or thermal part, and no spin–orbit coupling. The cell is neutral, and the surface has no defects but those named."}, "known_errors": ["Against 87 measured barriers on flat faces, mostly of metals, r²SCAN+rVV10's median error is 26% (0.08 eV), more often too high than too low, which misses our mark of 20%. Between cases that share an adatom or a substrate and differ by over 0.1 eV, it has the right order in 169 of 186 pairs, with a mean error of 47% of the mean difference. The measurements have errors too, and those of different laboratories sometimes differ severalfold. Only 9 of them aren't on metals (Ge(001), Si(001), TiO2(110), graphene), and there the median error is 31% (0.09 eV), or 26% in PBEsol.", "Against 26 measured adsorption energies of metal atoms, nearly all on metals, r²SCAN+rVV10's median error is 26% (0.53 eV; always guessing the measured median gives 15%), and it binds too strongly in 21. That misses our mark of 10%.", "A harder search from other starts, begun on another potential, was made for 19 random cases of this sort (4 slower ones, on the less symmetric faces above all, had not ended, and may do worse). It changed 1 of 18 barriers by over 0.03 eV (+0.12 eV), and 3 more had a value in only one of the searches. Rearranged structures are only met by chance, and it met one over 0.1 eV below the usual search's lowest in 4 of those cases. In one its lowest site was 0.1 eV (3%) lower.", "Thicker or wider slabs of this sort weren't tried with an adatom."], "meanings": "An adsorption energy is from the clean slab and the free atom, and is negative where the atom binds. A barrier for hopping is the highest saddle on the lowest route that was found from the adatom's lowest site to a copy of it, less that site's energy. A structure counts as rearranged, and not as a site, if an atom of the slab has left its place, or if the adatom lies over 2 Å below where it would touch the slab from above (by covalent radii).", "doubts": ["Some of these results are doubtful; see the notes after them."], "energies_eV": {"barrier for hopping, in the easiest direction": {"r²SCAN+rVV10": 0.442, "rev-vdW-DF2": 0.445, "PBEsol": 0.698, "HSE06": 0.452}, "barrier for hopping, in any other direction": {"r²SCAN+rVV10": 0.786, "rev-vdW-DF2": 0.628, "PBEsol": 0.811, "HSE06": 0.779}, "adsorption energy": {"r²SCAN+rVV10": -2.852, "rev-vdW-DF2": -2.887, "PBEsol": -3.239, "HSE06+D3(BJ)": -2.902}}, "agreement_between_methods": ["The barrier for hopping spans 0.256 eV among these 4 methods, or 50% of their mean size.", "The adsorption energy spans 0.387 eV among these 4 methods, or 13% of their mean size.", "They agree on the sign of each energy that more than one of them gives."], "rates_per_second": {"about": "At 25, 100, 250 and 400 °C, for crossing one copy of that saddle from the site that its barrier counts from, by transition-state theory with no tunnelling or recrossing. Every method takes r²SCAN+rVV10's prefactors, which treat the adatom alone, on a held slab, as a quantum harmonic oscillator. The prefactors haven't been checked against measurements, and an error of 0.1 eV in a barrier changes a rate 49-fold at 25 °C and 5.6-fold at 400 °C.", "hopping, in the easiest direction": {"prefactor": "6.8e12, 6.6e12, 6.5e12, 6.4e12 (from vibrations of 3.6, 7.4 and 9.3 THz at the site, and 5.2 and 7.4 THz across the saddle)", "r²SCAN+rVV10": "2.3e5, 7.1e6, 3.6e8, 3.1e9", "rev-vdW-DF2": "2.0e5, 6.5e6, 3.3e8, 3.0e9", "PBEsol": "1.1e1, 2.5e3, 1.2e6, 3.8e7", "HSE06": "1.6e5, 5.2e6, 2.9e8, 2.6e9", "fastest_over_slowest": "2.1e4, 2.9e3, 2.9e2, 83"}, "hopping, in any other direction": {"prefactor": "9.2e12, 8.9e12, 8.6e12, 8.5e12 (from vibrations of 3.6, 7.4 and 9.3 THz at the site, and 4.6 and 6.4 THz across the saddle)", "r²SCAN+rVV10": "4.8e-1, 2.2e2, 2.3e5, 1.1e7", "rev-vdW-DF2": "2.2e2, 2.9e4, 7.7e6, 1.7e8", "PBEsol": "1.8e-1, 9.9e1, 1.3e5, 7.2e6", "HSE06": "6.2e-1, 2.7e2, 2.7e5, 1.3e7", "fastest_over_slowest": "1.2e3, 3.0e2, 58, 23"}}, "routes_in_r²SCAN+rVV10": {"barrier for hopping, in the easiest direction": "The route runs along the [1-10] chains. On the corrected potential the route has 3 moves, of 1.6, 2.2 and 1.6 Å, and advances by (4.2, 0.0) Å.", "barrier for hopping, in any other direction": "The route runs across the [1-10] chains. On the corrected potential the route has 6 moves, of 1.6, 1.8, 0.2, 1.2, 1.6 and 2.7 Å, and advances by (0.0, -5.9) Å. A move of under 0.3 Å is the surface's own rearrangement, such as a dimer's flip."}, "sites_and_saddles_in_r²SCAN+rVV10": {"lowest site": {"nearest_neighbours_A": "1 P at 2.24, 1 In at 2.64, 1 In at 2.65", "height_over_the_clean_slab's_outermost_atom_A": 1.0, "most_displaced_atom_of_the_slab": "In, by 0.42 Å", "adatom's_Bader_charge_e": 0.37, "adatom's_Hirshfeld_moment_muB": 0.0, "highest_filled_and_lowest_empty_level_at_the_sampled_k_points_from_the_vacuum_eV": {"r²SCAN+rVV10": [-5.15, -4.1], "HSE06+D3(BJ)": [-5.3, -3.81]}, "atoms_around_the_adatom_A": "Si 0.00 0.00 0.00; P -0.01 1.80 -1.32; In 2.23 0.34 -1.38; In -2.23 0.34 -1.38; P 0.00 -3.98 -1.00; P 2.10 -1.28 -3.33; P -2.10 -1.28 -3.33"}, "saddle of the hop in the easiest direction": {"energy_over_the_lowest_site_eV": 0.442, "nearest_neighbours_A": "1 P at 2.34, 1 In at 2.84", "height_over_the_clean_slab's_outermost_atom_A": 1.22, "most_displaced_atom_of_the_slab": "In, by 0.78 Å", "adatom's_Bader_charge_e": 0.33, "adatom's_Hirshfeld_moment_muB": 0.05, "highest_filled_and_lowest_empty_level_at_the_sampled_k_points_from_the_vacuum_eV": {"r²SCAN+rVV10": [-5.1, -4.12], "HSE06+D3(BJ)": [-5.22, -3.94]}, "adatom's_rough_share_of_the_motion_along_the_path": 0.9, "atoms_around_the_adatom_A": "Si 0.00 0.00 0.00; P 0.95 -1.58 -1.44; In -0.74 2.33 -1.45; P -3.10 -1.61 -1.23; In -1.15 -2.96 -1.92; In 1.08 -0.34 -3.72; P -0.98 1.08 -3.67"}, "saddle of the hop in another direction": {"energy_over_the_lowest_site_eV": 0.786, "nearest_neighbours_A": "2 P at 2.46, 1 In at 2.77", "height_over_the_clean_slab's_outermost_atom_A": 1.16, "most_displaced_atom_of_the_slab": "In, by 0.46 Å", "adatom's_Bader_charge_e": 0.35, "adatom's_Hirshfeld_moment_muB": 0.0, "highest_filled_and_lowest_empty_level_at_the_sampled_k_points_from_the_vacuum_eV": {"r²SCAN+rVV10": [-4.63, -3.94], "HSE06+D3(BJ)": [-4.67, -3.73]}, "adatom's_rough_share_of_the_motion_along_the_path": 0.57, "atoms_around_the_adatom_A": "Si 0.00 0.00 0.00; P 1.98 -0.63 -1.32; P -1.98 -0.63 -1.32; In 0.00 -2.21 -1.67; In 0.00 3.55 -1.55; P 0.00 2.03 -3.57; In -2.08 0.61 -3.54; In 2.09 0.61 -3.54"}, "other site 1": {"energy_over_the_lowest_site_eV": 0.052, "nearest_neighbours_A": "1 P at 2.37, 1 P at 2.39, 1 In at 2.49", "height_over_the_clean_slab's_outermost_atom_A": -0.12, "most_displaced_atom_of_the_slab": "In, by 1.33 Å, with its neighbours 1 P at 2.42, 1 Si at 2.49 Å", "adatom's_Bader_charge_e": 0.61, "adatom's_Hirshfeld_moment_muB": 0.0, "highest_filled_and_lowest_empty_level_at_the_sampled_k_points_from_the_vacuum_eV": {"r²SCAN+rVV10": [-5.08, -3.7]}, "atoms_around_the_adatom_A": "Si 0.00 0.00 0.00; P 0.77 2.24 -0.06; P -0.97 -0.59 -2.10; In -2.06 1.34 0.41; In 1.00 -2.21 -2.18; In 3.01 1.28 -0.57; P 1.00 -3.42 0.10; P 3.06 -0.66 -2.18"}}, "in_the_other_searches": {"rev-vdW-DF2": {"lowest site": {"nearest_neighbours_A": "1 P at 2.33, 2 In at 2.85", "size_of_the_adatom's_moment_muB": 0.0}, "saddle of the easiest hop": {"nearest_neighbours_A": "1 P at 2.33, 1 In at 2.83", "size_of_the_adatom's_moment_muB": 0.02}}, "PBEsol": {"lowest site": {"nearest_neighbours_A": "1 P at 2.36, 1 P at 2.37, 1 In at 2.50", "size_of_the_adatom's_moment_muB": 0.0}, "saddle of the easiest hop": {"nearest_neighbours_A": "1 P at 2.30, 1 In at 2.49", "size_of_the_adatom's_moment_muB": 0.0}}}, "clean_surface": {"band_edges_on_a_Γ_centred_2x2_mesh_from_the_vacuum_eV": {"r²SCAN+rVV10": [-5.41, -4.07], "HSE06+D3(BJ)": [-5.6, -3.91]}, "the_same_at_the_k_points_of_the_adatom's_runs,_which_can_miss_the_edges": {"r²SCAN+rVV10": [-5.66, -3.79], "HSE06+D3(BJ)": [-5.86, -3.61]}}, "free_atom": {"moment_muB": {"r²SCAN+rVV10": 2.0, "rev-vdW-DF2": 2.0, "PBEsol": 2.0, "HSE06+D3(BJ)": 2.0}}, "notes_on_the_results": {"doubts": ["rev-vdW-DF2 converged on a lower saddle than the one given, which the search's last paths don't include, so it may have missed a lower route.", "The search met a structure in which the atom has gone beneath the surface, or displaced or reacted with its atoms, and which is 1.36 eV lower in rev-vdW-DF2. So any barriers are those of a metastable adatom, and the barrier to that structure, which wasn't calculated, may be lower.", "The separate search in rev-vdW-DF2 gave a lower barrier for hopping in any other direction. Its saddle isn't quite r²SCAN+rVV10's, so the difference may be a missed path's, and not the functional's."]}, "run_times": ["r²SCAN+rVV10 relaxation of a clean slab (60 atoms): 77 s on 16 vCPUs (AMD EPYC).", "search for sites and paths on the learned potential PET-MAD-S v1.6.0 (61 atoms): 159 s on 8 vCPUs (Intel Xeon).", "r²SCAN+rVV10 single points that steer the search in the DFT code, 16 runs (61 atoms): 56 to 337 s each on 16 vCPUs (AMD EPYC, Intel Xeon).", "search for sites and paths on the learned potential PET-MAD-S v1.6.0, corrected to the DFT points so far, 9 runs (61 atoms): 232 to 1,064 s each on 8 vCPUs (AMD EPYC, Intel Xeon).", "search for sites and paths on the learned potential PET-MAD-S v1.6.0, corrected to the DFT points so far, 3 runs (61 atoms): 381 to 765 s each on 16 vCPUs (AMD EPYC).", "r²SCAN+rVV10 points that settle a minimum, and its search for lower states, in the DFT code, 2 runs (61 atoms): 245 to 436 s each on 16 vCPUs (AMD EPYC).", "r²SCAN+rVV10 points that settle a saddle, and its search for lower states, in the DFT code, 5 runs (61 atoms): 251 to 1,290 s each on 16 vCPUs (AMD EPYC, Intel Xeon).", "r²SCAN+rVV10 single point of a clean slab, with the search for lower states, in the DFT code (60 atoms): 274 s on 16 vCPUs (Intel Xeon).", "r²SCAN+rVV10 states of a free atom in the DFT code (1 atoms): 172 s on 8 vCPUs (AMD EPYC).", "r²SCAN+rVV10 single point of a clean slab, for its band edges, in the DFT code (60 atoms): 9 s on one H200.", "r²SCAN+rVV10 single points for the adatom's vibrations in the DFT code, 3 runs (61 atoms): 120 to 373 s each on 16 vCPUs (Intel Xeon).", "rev-vdW-DF2 relaxation of a clean slab, 2 runs (60 atoms): 17 to 62 s each on 16 vCPUs (AMD EPYC).", "rev-vdW-DF2 single point of a clean slab, with the search for lower states, in the DFT code (60 atoms): 73 s on 16 vCPUs (AMD EPYC).", "rev-vdW-DF2 states of a free atom in the DFT code (1 atoms): 184 s on 8 vCPUs (AMD EPYC).", "rev-vdW-DF2 points that settle a minimum, and its search for lower states, in the DFT code, 6 runs (61 atoms): 150 to 808 s each on 16 vCPUs (AMD EPYC, Intel Xeon).", "rev-vdW-DF2 points that settle a saddle, and its search for lower states, in the DFT code, 6 runs (61 atoms): 185 to 829 s each on 16 vCPUs (AMD EPYC, Intel Xeon).", "rev-vdW-DF2 single points that steer the search in the DFT code, 10 runs (61 atoms): 58 to 281 s each on 16 vCPUs (AMD EPYC, Intel Xeon).", "PBEsol relaxation of a clean slab, 2 runs (60 atoms): 11 to 44 s each on 16 vCPUs (AMD EPYC).", "PBEsol single point of a clean slab, with the search for lower states, in the DFT code (60 atoms): 38 s on 16 vCPUs (AMD EPYC).", "PBEsol states of a free atom in the DFT code (1 atoms): 39 s on 8 vCPUs (AMD EPYC).", "PBEsol points that settle a minimum, and its search for lower states, in the DFT code, 3 runs (61 atoms): 94 to 193 s each on 16 vCPUs (AMD EPYC, Intel Xeon).", "PBEsol points that settle a saddle, and its search for lower states, in the DFT code, 5 runs (61 atoms): 187 to 602 s each on 16 vCPUs (AMD EPYC, Intel Xeon).", "PBEsol single points that steer the search in the DFT code, 11 runs (61 atoms): 38 to 192 s each on 16 vCPUs (AMD EPYC, AMD EPYC 9755, Intel Xeon).", "HSE06+D3(BJ) single point of a clean slab, with the search for lower states, in the DFT code (60 atoms): 29 s on one H200.", "HSE06+D3(BJ) states of a free atom in the DFT code (1 atoms): 82 s on 8 vCPUs (AMD EPYC).", "HSE06+D3(BJ) single point of a clean slab, for its band edges, in the DFT code (60 atoms): 9 s on one H200.", "HSE06+D3(BJ) single points, with the search for lower states, in the DFT code (61 atoms): 1,091 s on 32 vCPUs (AMD EPYC)."]}